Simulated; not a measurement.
{"formula": "CuSbS2", "space_group": "Pnma", "property": "relaxed structure and ground state", "method": {"name": "RPBE", "program": "dft", "in_general": "The crystal is relaxed with density functional theory in a plane-wave PAW code, using RPBE, a GGA functional, with spin. DFT starts from a learned potential's guess (PET-MAD or PET-OMat) where that lies near the starting structure, and from the starting structure too where the guess goes far. A few collinear magnetic orders are tried wherever a moment survives, and the relaxation keeps the starting symmetry unless such an order lowers it. All this is at 0 K, for perfectly ordered crystals, without zero-point energy, spin–orbit coupling, a Hubbard U or long-range dispersion forces."}, "values": {"volume_Å3_per_atom": 22.39, "density_g_per_cm3": 4.62, "formation_energy_eV_per_atom": -0.195, "band_gap_eV": 0.77, "least_direct_gap_eV": 0.79, "magnetic_order": "none"}, "structure": {"cell": {"a": 6.23, "b": 3.881, "c": 14.818}, "sites": [["Cu", "4c", 0.2586, 0.25, 0.1718], ["Sb", "4c", 0.2586, 0.25, 0.9325], ["S", "4c", 0.1322, 0.25, 0.3217], ["S", "4c", 0.3679, 0.25, 0.5985]], "relaxed_in": "RPBE", "starting_structure": "a measured one from the Crystallography Open Database", "before_relaxation": {"space_group": "Pnma", "cell": {"a": 6.016, "b": 3.797, "c": 14.499}, "sites": [["Cu", "4c", 0.2463, 0.25, 0.1721], ["Sb", "4c", 0.2755, 0.25, 0.9364], ["S", "4c", 0.131, 0.25, 0.3213], ["S", "4c", 0.376, 0.25, 0.596]]}}, "measured": ["Measured at an unlisted temperature: a = 6.016 Å, b = 3.797 Å and c = 14.499 Å (Razmara et al., Mineralogical Magazine, 1997; COD 9009503). The relaxed volume is 8.2% larger. In the measured cell, the relaxed fractional coordinates put every atom within 0.12 Å of its measured place."], "notes_on_the_results": {"notes": ["Relaxed CuSbS₂: space group Pnma, 16 atoms in the primitive cell, 22.39 Å³ per atom, 4.62 g/cm³", "Neighbours: Cu has 4 S (1 at 2.33 and 3 at 2.36 Å) [CuS₄ tetrahedron]. Sb has 5 S (1 at 2.48, 2 at 2.63 and 2 at 3.23 Å) [SbS₃ trigonal pyramid; 1 more S at 3.82 Å]. S1 has 2 Cu at 2.33 and 2.36 Å (112° apart) and 2 Sb at 2.63 Å. S2 has 2 Cu at 2.36 Å and 3 Sb (1 at 2.48 and 2 at 3.23 Å). The shortest Cu–Sb distance is 3.55 Å, Cu–Cu 3.88 Å and Sb–Sb 3.88 Å.", "The strongest bonds, judged by their lengths, form layers, and the shortest contact between those is Sb–S at 3.23 Å.", "Formation energy: −0.195 eV per atom, from fcc Cu (space group Fm-3m), rhombohedral Sb (space group R-3m) and orthorhombic S₈ (space group Fddd).", "Magnetism: no moments survive from a start with parallel spins.", "Band gap (RPBE): 0.77 eV, indirect, from Γ to a point near k = (0.18, 0, 0). At their nearest, the two edges' k-points lie 0.18 Å⁻¹ apart. The least direct gap is 0.79 eV, at a point near k = (0.14, 0, 0). Here k is in the reciprocal axes of the conventional cell."]}, "run_times": {"this_calculation": ["RPBE single point, 2 runs (16 atoms): 14 s (128 k-points) and 15 s (24 k-points, spin-polarised) on 4 vCPUs (AMD EPYC).", "RPBE relaxation (16 atoms, 56 k-points, 17 steps): 2.2 min on 4 vCPUs (AMD EPYC).", "RPBE relaxation (16 atoms, 112 k-points, 2 steps): 8 s on 16 vCPUs (AMD EPYC).", "RPBE single point with band energies (16 atoms, 80 k-points, bands at 103 k-points): 9 s on 16 vCPUs (AMD EPYC).", "RPBE single point with band energies, 3 runs (16 atoms, 80 k-points): from 11 s (bands at 12 k-points) to 28 s (bands at 7 k-points) on 4 vCPUs, summing to 51 s.", "Together these used 19 vCPU-minutes."]}}